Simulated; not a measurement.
{"material": "amorphous SiO₂/largely crystalline HfO₂ with an oxide layer of 75% Sm and 25% Al", "family": "dipole layers between amorphous silica and largely crystalline hafnia", "design": {"dopant": "Sm", "codopant": "Al", "share": 25}, "added_cations_1e14_per_cm2": {"Al": 1.81, "Sm": 5.44}, "method": "Learned potentials made this structure. NEP89 quenched the two films, and PET-MAD relaxed them, and then, with every mass set to 25 u, melted the middle of the stack at 5000 K, held it at 3200 K for 4.5 ps, cooled it to 1400 K in 9 ps and then to 100 K, and relaxed it. r²SCAN in our DFT code at 500 eV (PAW, Γ point, dipole correction) then relaxed it for up to 12 steps, towards 0.12 eV/Å. Atoms tagged 0 stayed where the potentials put them, and those tagged 2 moved as one body. The undoped stacks' and crystalline oxides' values were calculated beforehand in our DFT code, with the same PAW files. A threshold shift is the vacuum step of a blank, which is the same stack with a layer of HfO₂, less this stack's. The learned potential is poor for open 4f shells, so it melted Y in place of Sm, and only the DFT relaxation tells the two apart. There Sm is trivalent, with its 4f electrons held in the core, so their levels are left out of the gap.", "check_against_measurements": "This method missed its check: for six elements, differences between mean shifts were 0.32 V off, where 0.25 was allowed and predicting no change gives 0.44. That supports a large change's direction, and not its size. The other quantities are unchecked. Measured with Al alone, in other stacks: +40 mV for each 10¹⁴/cm² (Suarez-Segovia et al., IEEE Electron Device Letters), and +0.12 V for 0.56 nm of its oxide (Zheng et al., IEEE Transactions on Electron Devices, 2022). No measured shift was compared for Sm.", "limits": "There is no silicon channel, gate metal or fixed charge, and the layer was put at the interface by hand. The potentials have no explicit long-range electrostatics. PET-MAD's energies favour large dipoles more than r²SCAN's do, so it probably exaggerates differences between layers. The slab's free faces can set its gap. The melt's height is fixed by an assumed volume for each oxide, which the added thickness mostly repeats.", "note": "This is one small glass. Its step scatters from glass to glass by 0.6 to 1.2 V, depending on the layer, so only the mean of many is a prediction. A state's shares are as our DFT code divides it among the atoms, and another division would give other shares.", "caution": "Some of these results are doubtful; see the notes after them.", "zero_of_the_shifts": "The blank only adds HfO₂ to HfO₂, which should shift nothing, yet its vacuum step lies 0.26 ± 0.05 V from that of the stack with no layer, for an unknown cause. So the zero of these shifts is unsure by about that much, and those from the blank were mostly more negative than the measured ones.", "threshold_shift_of_all_cells_V": {"mean": -0.41, "standard_error": 0.08, "cells": 128, "mean_from_the_stack_with_no_layer": -0.145}, "r2SCAN": {"vacuum_step_hafnia_less_silica_eV": -1.518, "slab_gap_eV": 3.819, "highest_filled_state_shares": {"O": 0.95, "Si": 0.0, "Hf": 0.02, "Sm": 0.03, "Al": 0.0}, "lowest_empty_state_shares": {"O": 0.39, "Si": 0.0, "Hf": 0.6, "Sm": 0.0, "Al": 0.0}, "threshold_shift_V": 0.492, "largest_force_left_eV_per_angstrom": 0.293, "dopants": {"Al": {"effective_coordination_number": 3.88, "oxygen_bond_angstrom": 1.766, "share_of_its_oxygens_on_Si": 0.38, "share_of_its_oxygens_on_Hf": 0.38}, "Sm": {"effective_coordination_number": 5.13, "oxygen_bond_angstrom": 2.331, "share_of_its_oxygens_on_Si": 0.38, "share_of_its_oxygens_on_Hf": 0.58}}, "Si_O_Si_bridges": 43, "oxygens_on_one_Si": 10, "O_O_bonds": 0}, "structure_from_the_learned_potentials": {"cell_angstrom": [10.5, 10.5, 29.0], "elements": "O Si O Si O O O O O O Si O Si O O O O Si O Si O O O Si O O Si O O O O Si Si Si O O Si O Si O O O O O O O Si Si Si O Si O Si Si O Si O O O O Si O Si Si O O O O O O Si O O Hf O O O O O O O Hf O O Hf O O Hf Hf Hf Hf O O O O O Hf O O O O O Hf O Hf Hf Hf O Hf O Hf Hf O O O Hf O Hf Hf O O O O Hf O O O O O O Hf O O Hf O O Hf O O Hf Hf O O O Sm O O Sm O Al O O O O Sm Al Sm O O Sm O O O Sm", "tags": "10001100010110110101101110011001111100011100111000100111100001000000010011211212221112221112221121211221212112211211211221221222211222112112221111111111111111111111", "positions_angstrom": [[0.78, 2.594, 10.662], [8.499, 0.38, 6.411], [6.005, 5.307, 8.004], [9.253, 5.872, 6.946], [4.95, 3.649, 12.011], [6.694, 3.333, 10.041], [2.183, 1.842, 8.192], [8.112, 10.235, 7.854], [0.698, 2.908, 6.272], [6.239, 8.832, 9.084], [9.8, 2.844, 7.119], [8.301, 6.156, 10.877], [0.994, 1.646, 9.342], [5.594, 0.103, 7.385], [0.414, 3.875, 12.883], [6.761, 1.847, 12.518], [1.512, 9.627, 7.861], [7.014, 9.181, 10.463], [10.091, 1.973, 8.455], [9.138, 7.178, 9.879], [4.326, 4.31, 9.598], [7.318, 10.379, 5.399], [6.927, 0.344, 10.124], [1.731, 4.896, 12.818], [7.575, 4.174, 12.304], [7.854, 5.862, 6.114], [1.434, 7.113, 6.097], [7.806, 0.213, 14.064], [2.851, 8.592, 9.797], [1.994, 0.681, 5.832], [9.397, 4.352, 7.485], [0.541, 7.694, 12.061], [8.181, 1.653, 13.429], [0.479, 2.297, 12.243], [0.198, 8.472, 16.096], [4.62, 6.239, 11.445], [5.011, 2.874, 6.196], [5.503, 6.865, 5.896], [4.252, 7.87, 5.904], [8.519, 8.628, 10.28], [1.597, 8.911, 12.02], [1.399, 0.282, 10.155], [9.069, 6.907, 8.21], [4.816, 9.271, 5.188], [0.139, 7.187, 10.539], [2.58, 4.576, 14.141], [4.098, 4.761, 11.132], [2.5, 8.381, 8.252], [2.096, 2.129, 6.588], [8.59, 2.023, 6.389], [2.436, 9.748, 10.904], [5.71, 4.23, 5.615], [5.738, 3.947, 8.88], [8.059, 5.704, 12.444], [6.847, 6.515, 13.193], [6.474, 3.22, 11.663], [9.483, 1.624, 12.417], [1.685, 7.072, 7.717], [0.053, 6.23, 5.978], [9.991, 10.393, 6.105], [1.025, 9.971, 6.331], [2.533, 4.599, 11.458], [6.66, 10.376, 8.567], [6.28, 5.552, 6.403], [3.852, 8.416, 7.371], [5.303, 1.534, 5.314], [3.381, 3.003, 6.162], [5.571, 2.79, 7.741], [1.128, 8.597, 5.502], [1.561, 1.599, 13.178], [5.718, 0.02, 5.762], [2.946, 6.941, 5.411], [9.951, 4.927, 18.251], [1.231, 3.868, 17.989], [6.383, 9.268, 21.992], [4.592, 5.662, 20.023], [5.979, 8.376, 19.22], [6.381, 4.021, 21.993], [8.065, 8.126, 16.05], [8.134, 3.695, 23.804], [8.133, 8.946, 23.805], [4.631, 5.136, 22.287], [2.635, 5.487, 17.812], [1.22, 0.024, 20.132], [9.839, 0.917, 19.561], [9.882, 9.269, 21.988], [1.14, 1.253, 23.752], [8.132, 10.384, 22.279], [9.779, 4.347, 14.907], [2.809, 1.261, 19.505], [6.42, 6.56, 19.638], [9.885, 1.295, 21.798], [4.634, 1.253, 23.751], [2.88, 4.022, 21.994], [8.428, 5.214, 16.131], [2.869, 0.235, 17.717], [4.634, 10.383, 22.28], [4.639, 0.609, 20.052], [1.13, 3.693, 23.812], [8.422, 2.36, 19.259], [8.361, 7.35, 18.612], [6.382, 6.545, 21.802], [2.882, 7.799, 23.383], [8.054, 5.293, 20.15], [2.882, 2.546, 23.379], [4.508, 4.318, 17.634], [9.883, 2.549, 23.38], [0.763, 2.339, 19.124], [1.36, 9.161, 17.817], [1.128, 8.946, 23.806], [1.132, 5.134, 22.286], [9.824, 6.3, 19.735], [6.266, 5.612, 17.883], [2.885, 1.299, 21.791], [10.106, 10.258, 17.99], [2.779, 6.511, 19.624], [4.628, 3.693, 23.807], [7.106, 9.108, 17.794], [9.627, 6.907, 16.815], [9.886, 4.018, 21.993], [8.125, 1.256, 23.749], [1.151, 5.389, 20.18], [1.138, 6.506, 23.755], [1.131, 10.385, 22.278], [2.74, 8.538, 16.367], [2.887, 6.549, 21.799], [2.881, 9.274, 21.997], [9.882, 6.545, 21.802], [8.134, 6.505, 23.757], [6.791, 0.49, 17.854], [6.533, 1.397, 19.574], [6.381, 1.296, 21.793], [4.634, 8.943, 23.805], [6.383, 7.797, 23.384], [4.507, 5.799, 16.022], [3.09, 3.143, 18.761], [9.883, 7.801, 23.381], [5.522, 8.922, 16.557], [5.917, 3.112, 18.666], [6.38, 2.548, 23.377], [8.134, 5.135, 22.284], [4.633, 6.502, 23.761], [8.077, 10.467, 20.184], [0.84, 3.154, 16.16], [2.579, 6.519, 15.497], [8.584, 2.737, 14.566], [9.231, 5.664, 13.524], [9.37, 9.312, 14.602], [3.717, 10.367, 11.639], [3.945, 9.832, 16.437], [1.335, 6.478, 12.879], [9.789, 8.212, 12.912], [2.69, 8.33, 19.166], [4.182, 3.116, 16.221], [5.084, 10.287, 13.255], [5.472, 7.331, 12.443], [2.662, 2.36, 14.97], [0.422, 7.384, 18.443], [0.486, 5.786, 15.801], [7.854, 4.052, 18.066], [3.954, 0.393, 15.016], [6.259, 8.8, 11.818], [4.808, 8.062, 13.888], [6.119, 6.981, 15.428]]}, "structure_after_r2SCAN": {"cell_angstrom": [10.5, 10.5, 29.0], "elements": "O Si O Si O O O O O O Si O Si O O O O Si O Si O O O Si O O Si O O O O Si Si Si O O Si O Si O O O O O O O Si Si Si O Si O Si Si O Si O O O O Si O Si Si O O O O O O Si O O Hf O O O O O O O Hf O O Hf O O Hf Hf Hf Hf O O O O O Hf O O O O O Hf O Hf Hf Hf O Hf O Hf Hf O O O Hf O Hf Hf O O O O Hf O O O O O O Hf O O Hf O O Hf O O Hf Hf O O O Sm O O Sm O Al O O O O Sm Al Sm O O Sm O O O Sm", "tags": "10001100010110110101101110011001111100011100111000100111100001000000010011211212221112221112221121211221212112211211211221221222211222112112221111111111111111111111", "positions_angstrom": [[0.696, 2.512, 10.715], [8.499, 0.38, 6.411], [6.005, 5.307, 8.004], [9.253, 5.872, 6.946], [4.801, 3.808, 11.937], [6.633, 3.334, 10.069], [2.183, 1.842, 8.192], [8.112, 10.235, 7.854], [0.698, 2.908, 6.272], [6.278, 8.826, 9.07], [9.8, 2.844, 7.119], [8.102, 6.227, 10.641], [0.979, 1.634, 9.34], [5.594, 0.103, 7.385], [0.45, 3.922, 12.823], [6.534, 2.043, 12.641], [1.512, 9.627, 7.861], [7.045, 9.208, 10.442], [10.091, 1.973, 8.455], [9.099, 7.237, 9.823], [4.276, 4.303, 9.481], [7.318, 10.379, 5.399], [6.916, 0.368, 10.117], [1.737, 4.968, 12.626], [7.46, 4.276, 12.262], [7.854, 5.862, 6.114], [1.434, 7.113, 6.097], [7.762, 0.513, 14.164], [2.861, 8.602, 9.792], [1.994, 0.681, 5.832], [9.397, 4.352, 7.485], [0.486, 7.783, 12.012], [7.944, 1.994, 13.578], [0.26, 2.338, 12.273], [0.401, 8.798, 15.684], [4.503, 6.338, 11.223], [5.011, 2.874, 6.196], [5.503, 6.865, 5.896], [4.252, 7.87, 5.904], [8.566, 8.715, 10.254], [1.615, 8.957, 11.992], [1.364, 0.258, 10.115], [9.069, 6.907, 8.21], [4.816, 9.271, 5.188], [0.07, 7.215, 10.524], [2.652, 4.674, 13.885], [3.985, 4.856, 10.957], [2.5, 8.381, 8.252], [2.096, 2.129, 6.588], [8.59, 2.023, 6.389], [2.452, 9.788, 10.868], [5.71, 4.23, 5.615], [5.738, 3.947, 8.88], [7.941, 5.813, 12.212], [6.747, 6.6, 12.983], [6.319, 3.345, 11.672], [9.169, 1.982, 12.462], [1.685, 7.072, 7.717], [0.053, 6.23, 5.978], [9.991, 10.393, 6.105], [1.025, 9.971, 6.331], [2.4, 4.682, 11.195], [6.66, 10.376, 8.567], [6.28, 5.552, 6.403], [3.852, 8.416, 7.371], [5.303, 1.534, 5.314], [3.381, 3.003, 6.162], [5.571, 2.79, 7.741], [1.128, 8.597, 5.502], [0.999, 1.387, 13.353], [5.718, 0.02, 5.762], [2.946, 6.941, 5.411], [9.696, 5.201, 17.666], [1.054, 4.25, 17.676], [6.214, 9.547, 21.43], [4.443, 5.984, 19.403], [5.97, 8.673, 18.588], [6.212, 4.3, 21.432], [8.191, 8.693, 15.706], [7.964, 3.974, 23.243], [7.964, 9.226, 23.243], [4.462, 5.415, 21.725], [2.48, 5.771, 17.347], [1.06, 0.25, 19.52], [9.684, 1.243, 19.013], [9.713, 9.549, 21.427], [0.97, 1.532, 23.19], [7.962, 10.663, 21.717], [9.777, 4.734, 14.604], [2.642, 1.613, 19.021], [6.328, 6.846, 19.054], [9.716, 1.574, 21.236], [4.464, 1.532, 23.19], [2.71, 4.302, 21.432], [8.326, 5.834, 15.526], [2.738, 0.639, 17.235], [4.464, 10.662, 21.718], [4.481, 0.911, 19.527], [0.961, 3.972, 23.25], [8.299, 2.669, 18.709], [8.316, 7.692, 18.135], [6.213, 6.825, 21.24], [2.712, 8.078, 22.822], [7.888, 5.596, 19.655], [2.712, 2.825, 22.817], [4.399, 4.69, 17.178], [9.713, 2.828, 22.818], [0.664, 2.681, 18.83], [1.322, 9.494, 17.491], [0.959, 9.225, 23.244], [0.963, 5.413, 21.725], [9.627, 6.515, 19.181], [6.259, 5.862, 17.32], [2.716, 1.578, 21.23], [9.907, 10.596, 17.407], [2.606, 6.844, 19.092], [4.459, 3.972, 23.246], [7.218, 9.609, 17.357], [9.605, 7.382, 16.327], [9.716, 4.297, 21.431], [7.956, 1.535, 23.187], [0.986, 5.589, 19.608], [0.969, 6.785, 23.194], [0.962, 10.665, 21.717], [2.836, 8.824, 16.211], [2.718, 6.828, 21.238], [2.712, 9.553, 21.435], [9.713, 6.824, 21.24], [7.965, 6.784, 23.196], [6.58, 0.951, 17.318], [6.345, 1.773, 19.069], [6.211, 1.575, 21.231], [4.464, 9.222, 23.243], [6.214, 8.076, 22.822], [4.414, 6.117, 15.688], [2.951, 3.388, 18.103], [9.713, 8.081, 22.819], [5.61, 9.348, 16.044], [5.778, 3.504, 18.295], [6.211, 2.827, 22.815], [7.965, 5.414, 21.723], [4.463, 6.782, 23.2], [7.919, 10.723, 19.562], [0.658, 3.497, 15.866], [2.596, 7.018, 14.945], [8.309, 3.123, 14.714], [9.315, 5.819, 12.993], [9.863, 10.109, 14.236], [3.714, 10.5, 11.536], [3.987, 10.121, 16.189], [1.352, 6.552, 12.727], [9.808, 8.421, 12.881], [2.672, 8.686, 18.802], [4.461, 3.403, 15.774], [5.197, 10.43, 13.189], [5.334, 7.398, 12.267], [2.648, 2.54, 14.929], [0.386, 7.699, 18.054], [0.428, 6.149, 15.353], [7.67, 4.05, 17.094], [3.87, 0.63, 14.757], [6.272, 8.827, 11.768], [4.571, 8.114, 13.65], [6.233, 7.209, 15.227]]}, "notes_on_the_results": {"known_limit": "Where our DFT code holds a lanthanide's 4f shell in the core, it uses pslibrary's PAW files with an added f projector. That projector was set by agreement with VASP, so a repeat in VASP isn't wholly independent. "}, "run_times": ["melt and quench of 2 cells with the learned potential PET-MAD, 64 runs (164 atoms): 2,030 to 4,439 s each on 4 vCPUs (AMD EPYC, Intel Xeon).", "r²SCAN relaxation in our DFT code, 128 runs (164 atoms): 111 to 1,265 s each on 16 vCPUs (AMD EPYC, Intel Xeon).", "HSE06 single point in our DFT code, 4 runs (164 atoms): 467 to 897 s each on 16 vCPUs (AMD EPYC, Intel Xeon)."]}